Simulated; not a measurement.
{"formula": "MoPd3Cu2", "space_group": "P4/mmm", "property": "plasma frequency and Fermi velocity", "method": {"name": "r²SCAN", "program": "The DFT code and BoltzTraP2 26.3.1", "known_error": "In our tests on 28 metals, its plasma frequencies missed the measured ones by 13% in the median and were mostly too high, most of all in the magnets Fe and FeSn, at 1.7 and 2.6 times the measured."}, "notes": ["BoltzTraP2 interpolated the bands from 588 irreducible k-points. The sums over the Fermi surface are at 300 K, without spin–orbit coupling. The plasma frequency is Drude's, unscreened. All electrons are taken to have one mean free path λ, which isn't calculated. Correlations that make electrons heavier are left out."], "structure": {"cell": {"a": 2.761, "c": 10.872}, "sites": [["Mo", "1a", 0, 0, 0], ["Pd", "1d", 0.5, 0.5, 0.5], ["Pd", "2h", 0.5, 0.5, 0.178], ["Cu", "2g", 0, 0, 0.3421]], "relaxed_in": "r²SCAN", "starting_structure": "a calculated one from the Alexandria database"}, "values": {"plasma_frequency_eV": 5.54, "rms_fermi_velocity_1e5_m_per_s": 5.07, "resistivity_times_mean_free_path_1e-16_ohm_m2": 9.29, "lowest_plasma_frequency_eV": 5.05, "highest_plasma_frequency_eV": 5.77, "resistivity_times_mean_free_path_along_best_axis_1e-16_ohm_m2": 8.67, "resistivity_times_mean_free_path_along_worst_axis_1e-16_ohm_m2": 10.9}, "ground_state": {"method": "r²SCAN", "program": "dft", "energy_above_hull_meV_per_atom": 21, "magnetic_order": "none"}, "notes_on_the_results": {"notes": ["The plasma frequency is 5.77 eV in the ab plane and 5.05 along c, with a root mean square of 5.54. On their own k-mesh, these sums have 0.63 states per eV and atom at the Fermi level.", "The resistivity times λ is 8.67 × 10⁻¹⁶ Ω m² in the ab plane and 10.9 along c, with a harmonic mean of 9.29."]}, "run_times": {"this_property": ["r²SCAN single point with band energies, 4 runs (6 atoms, 512 k-points): from 10 s (bands at 98 k-points) to 31 s (bands at 320 k-points) on 4 vCPUs (AMD EPYC), summing to 77 s.", "r²SCAN single point with band energies (6 atoms, 512 k-points, bands at 588 k-points): 9 s on 16 vCPUs (AMD EPYC).", "BoltzTraP2, band interpolation and Boltzmann transport, 3 runs (6 atoms): from 9 s (9 bands, 98 irreducible k-points) to 11 s (10 bands, 588 irreducible k-points) on 4 vCPUs (AMD EPYC), summing to 29 s.", "Together these used 9.5 vCPU-minutes."]}}